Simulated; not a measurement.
{"material": "ErGa₂ on AlGaN₂(000-1)", "family": "contacts to nitride semiconductors", "design": {"semiconductor": "AlGaN2", "face": "(000-1)", "contact": "ErGa2"}, "name": "ErGa₂ on AlGaN₂(000-1)", "semiconductor": "AlGaN2", "semiconductor_face": "(000-1)", "contact": "ErGa2", "contact_structure": "relaxed from COD 1525485", "contact_space_group": "P6/mmm", "spin": "none, so any magnetic order is left out", "terminating_element": null, "segregated_element": null, "method": "Periodic cells of alternating semiconductor and contact, each with two interfaces and its own orientation of the contact, which takes the strain. The learned potential PET-MAD chose each cell's endings and arrangement. Our DFT code then relaxed all but the semiconductor's middle in r²SCAN (PAW, 480 eV). A barrier joins r²SCAN's Fermi level to the bulk's HSE06 band edges through the electrostatic potential in that middle, with spin–orbit coupling in the valence edge. It is the named face's, and the interface energy is the mean of that face's and the opposite one's. The interface energy is against the bulk semiconductor and the strained contact, whose strain energy is the learned potential's, at the chemical potentials given, which are in the middle of any range that is left free, and against the pure element for any added atoms. That with no reservoir has each cell at the potentials that favour it least, of those that the two crystals allow with the difference between the two mixed elements held as given. A relaxation has settled once its forces are under 0.12 eV/Å and the next step promises under 0.03 eV, or once they are under 0.35 eV/Å and two steps have gained under 0.03 eV.", "check_against_measurements": {"summary": "This method failed its comparison with measurements on such contacts. Against published electron barriers of 13 contacts on GaN and AlN, it was 1.16 eV off (root mean square), though studies of n-type and p-type layers differ by more than that among themselves. Within one study, the difference between two contacts was 1.00 eV off, which is worse than the 0.42 eV of predicting none. AlGaN₂, BN, most compounds and interface energies are unchecked. That comparison came before the search was made to favour stoichiometric faces, and a rerun of most of its cases was still worse than predicting none. The calculated gaps of GaN and AlN are 3.15 and 5.61 eV, against a measured 3.43 (Liu et al., MRS Proceedings) and 6.02 (Physical Review B 82, 075208, 2010). So these values are this method's, and aren't known to be a real contact's.", "properties": {}}, "known_limit": "Where our DFT code holds a lanthanide's 4f shell in the core, it uses pslibrary's PAW files with an added f projector. That projector was set by agreement with VASP, so a repeat in VASP isn't wholly independent.", "notes": ["across this face the ordered alloy is a stack of pure planes, and each face is tried with only three of its four endings, so which parent compound's layer the contact meets, and a surplus of up to a plane, needn't be a preference", "on this polar face the barrier is rough, as the potential's slope in the semiconductor's middle is followed in a straight line to the face", "the 4f electrons of Er are held in the core, as for a trivalent atom", "every interface is clean and at 0 K; the search lets the outer 3 to 4 Å of each crystal mix, which for a reactive metal can take up most or all of the contact, as that may be only 11 Å thick", "the search is short and can miss the lowest arrangement, and the barriers have no image lowering or band bending", "the k-mesh is shifted to leave out the zone's centre, so states at a band's very edge aren't sampled; a negative barrier means that the Fermi level lies in the band, and its size is rough", "VASP supplied the band edges' small steps from the k-mesh to the true extrema, and the spin–orbit shift", "the learned potential was given Y in place of Er", "the two mixed elements' chemical potentials differ as the energies of formation of AlN and GaN do, or as nearly as the contact allows", "in choosing the cells, any more or less N than a stoichiometric face has was priced at whichever end of the semiconductor's range of chemical potentials favours it least", "AlGaN₂ is an ordered crystal, which stands for the alloy with equal parts", "the search could add or remove outer atoms, so the element that meets the contact needn't be the one that usually ends this face"], "electron_barrier_eV": 2.56, "hole_barrier_eV": 1.62, "hse06_band_gap_eV": 4.18, "interface_energy_J_per_m2": 0.85, "interface_energy_with_no_reservoir_J_per_m2": 1.58, "values_are": "means over the cells", "cells_without_a_result": 0, "barrier_standard_error_eV": 0.28, "barrier_standard_error_is": "from these cells' scatter", "chemical_potentials_against_the_elements_eV": {"Al": -2.51, "Ga": -0.55, "N": -0.74, "Er": -1.1}, "cells": [{"contact_face": "(0001)", "contact_strains_percent": [0.2, 0.2], "area_angstrom2": 60.0, "formula": "Al27Er16Ga52N58", "electron_barrier_eV": 2.85, "hole_barrier_eV": 1.34, "interface_energy_J_per_m2": 0.73, "rough_electron_barrier_at_the_opposite_face_eV": 1.39, "k_mesh": [4, 4, 1], "largest_force_eV_per_angstrom": 0.05, "relaxation_settled": true, "thickest_mixed_layer_angstrom": 0.0, "contact_atoms": 40, "contact_atoms_over_3.6_angstrom_from_the_semiconductors": 30, "structure_from_the_learned_potential": {"lattice_angstrom": [[6.291, 5.448, 0.0], [-7.864, 2.724, 0.0], [0.473, -0.217, 35.846]], "species": ["Ga", "Ga", "Ga", "Ga", "Ga", "Ga", "Ga", "Ga", "Er", "Er", "Er", "Er", "N", "N", "Ga", "N", "N", "Ga", "N", "N", "N", "N", "Ga", "Ga", "N", "Ga", "Ga", "Ga", "Al", "Al", "Al", "Al", "Al", "Al", "Al", "N", "N", "N", "N", "N", "N", "N", "Ga", "Ga", "Ga", "Ga", "Ga", "Ga", "Ga", "N", "N", "N", "N", "N", "N", "N", "Al", "Al", "Al", "Al", "Al", "Al", "Al", "N", "N", "N", "N", "N", "N", "N", "Ga", "Ga", "Ga", "Ga", "Ga", "Ga", "Ga", "N", "N", "N", "N", "N", "N", "N", "Al", "Al", "Al", "Al", "Al", "Al", "Al", "N", "N", "N", "N", "N", "N", "N", "Ga", "Ga", "Ga", "Ga", "Ga", "Ga", "Ga", "N", "N", "N", "N", "N", "N", "N", "Al", "Al", "Al", "Al", "Al", "Al", "N", "N", "N", "N", "N", "N", "N", "Er", "Er", "Er", "Er", "Ga", "Ga", "Ga", "Ga", "Ga", "Ga", "Ga", "Ga", "Er", "Er", "Er", "Er", "Ga", "Ga", "Ga", "Ga", "Ga", "Ga", "Ga", "Ga", "Er", "Er", "Er", "Er"], "cartesian_positions_angstrom": [[-0.458, 3.844, -13.314], [-2.836, 3.393, -13.357], [-1.272, 7.926, -12.928], [-4.392, 5.212, -12.967], [2.683, 6.578, -12.897], [0.307, 6.126, -12.955], [1.101, 2.011, -12.948], [4.254, 4.76, -13.011], [1.718, 4.242, -10.901], [-4.971, 3.005, -10.888], [-1.358, 2.076, -10.72], [-1.955, 5.239, -10.725], [-3.086, 3.416, -9.956], [-0.183, 3.851, -9.957], [-3.104, 3.622, -8.026], [-4.714, 2.746, -7.319], [-3.136, 5.446, -7.355], [-0.035, 3.654, -8.03], [3.178, 5.406, -7.279], [-0.043, -0.027, -7.209], [-1.568, 2.697, -7.306], [1.56, 2.772, -7.319], [1.586, 6.324, -7.559], [3.177, 3.616, -8.218], [-0.026, 5.441, -7.261], [-6.353, 3.653, -7.62], [-1.568, 0.848, -8.063], [-1.549, 6.416, -8.075], [-4.688, 2.749, -5.336], [-3.143, 5.448, -5.436], [-1.568, 2.712, -5.406], [-0.037, 5.437, -5.351], [-0.02, -0.014, -5.328], [1.574, 2.771, -5.388], [3.181, 5.419, -5.364], [-6.284, 3.648, -4.848], [3.155, 3.619, -4.817], [-3.129, 3.641, -4.825], [-1.589, 6.351, -4.803], [-1.574, 0.908, -4.799], [-0.007, 3.63, -4.815], [1.578, 6.355, -4.859], [-6.291, 3.632, -2.846], [3.145, 3.632, -2.846], [-3.145, 3.632, -2.846], [-1.573, 6.356, -2.846], [-1.573, 0.908, -2.846], [0.0, 3.632, -2.846], [1.573, 6.356, -2.846], [-4.718, 2.724, -2.178], [-3.145, 5.448, -2.178], [-1.573, 2.724, -2.178], [0.0, 5.448, -2.178], [0.0, 0.0, -2.178], [1.573, 2.724, -2.178], [3.145, 5.448, -2.178], [-4.718, 2.724, -0.286], [-3.145, 5.448, -0.286], [-1.573, 2.724, -0.286], [0.0, 5.448, -0.286], [0.0, 0.0, -0.286], [1.573, 2.724, -0.286], [3.145, 5.448, -0.286], [-6.291, 3.632, 0.286], [3.145, 3.632, 0.286], [-3.145, 3.632, 0.286], [-1.573, 6.356, 0.286], [-1.573, 0.908, 0.286], [0.0, 3.632, 0.286], [1.573, 6.356, 0.286], [-6.291, 3.632, 2.252], [3.145, 3.632, 2.252], [-3.145, 3.632, 2.252], [-1.573, 6.356, 2.252], [-1.573, 0.908, 2.252], [0.0, 3.632, 2.252], [1.573, 6.356, 2.252], [-4.718, 2.724, 2.919], [-3.145, 5.448, 2.919], [-1.573, 2.724, 2.919], [0.0, 5.448, 2.919], [0.0, 0.0, 2.919], [1.573, 2.724, 2.919], [3.145, 5.448, 2.919], [-4.716, 2.725, 4.823], [-3.143, 5.446, 4.817], [-1.577, 2.727, 4.812], [0.006, 5.451, 4.812], [0.003, 0.003, 4.817], [1.574, 2.719, 4.812], [3.143, 5.448, 4.818], [-6.297, 3.636, 5.38], [3.142, 3.628, 5.394], [-3.138, 3.636, 5.382], [-1.568, 6.354, 5.393], [-1.574, 0.912, 5.392], [-0.0, 3.632, 5.384], [1.573, 6.349, 5.381], [0.0, 3.633, 7.332], [3.128, 3.634, 7.351], [-1.565, 6.343, 7.351], [-1.564, 0.923, 7.35], [-6.25, 3.601, 7.358], [1.58, 6.408, 7.36], [-3.192, 3.613, 7.361], [-4.718, 2.725, 8.003], [-3.152, 5.448, 7.992], [-1.568, 8.168, 7.993], [3.148, 5.455, 7.993], [1.548, 2.711, 8.026], [0.023, 5.435, 8.026], [-1.571, 2.753, 8.028], [-3.176, 5.474, 9.854], [-1.575, 8.134, 9.855], [3.184, 5.466, 9.855], [1.55, 2.662, 9.888], [0.066, 5.46, 9.887], [-1.612, 2.779, 9.89], [3.124, 3.609, 10.461], [-1.582, 0.942, 10.461], [-1.54, 6.35, 10.462], [0.002, 3.634, 10.722], [-2.899, 3.831, 10.755], [-6.584, 3.749, 10.757], [1.621, 6.046, 10.754], [-4.717, 2.727, 11.433], [1.988, 4.372, 12.23], [-1.638, 4.991, 12.235], [-0.358, 1.533, 12.236], [-0.79, 7.717, 14.455], [-3.93, 4.984, 14.439], [3.142, 6.345, 14.447], [4.716, 4.532, 14.46], [0.001, 3.628, 14.584], [-2.378, 3.145, 14.681], [1.603, 1.81, 14.681], [0.771, 5.928, 14.675], [-1.596, 5.469, 16.58], [2.392, 4.09, 16.579], [-4.717, 2.72, 16.58], [-0.799, 1.327, 16.58], [-0.001, 3.627, 18.566], [-3.93, 4.984, 18.608], [3.141, 6.356, 18.623], [-0.781, 7.718, 18.58], [0.787, 5.891, 18.754], [4.714, 4.536, 18.747], [-2.355, 3.173, 18.736], [1.575, 1.822, 18.766], [-1.568, 5.512, 20.743], [2.392, 4.094, 20.759], [-4.775, 2.707, 20.757], [-0.756, 1.301, 20.745]]}, "structure_relaxed_in_r2scan": {"lattice_angstrom": [[6.291, 5.448, 0.0], [-7.864, 2.724, 0.0], [0.452, -0.182, 35.505]], "species": ["Ga", "Ga", "Ga", "Ga", "Ga", "Ga", "Ga", "Ga", "Er", "Er", "Er", "Er", "N", "N", "Ga", "N", "N", "Ga", "N", "N", "N", "N", "Ga", "Ga", "N", "Ga", "Ga", "Ga", "Al", "Al", "Al", "Al", "Al", "Al", "Al", "N", "N", "N", "N", "N", "N", "N", "Ga", "Ga", "Ga", "Ga", "Ga", "Ga", "Ga", "N", "N", "N", "N", "N", "N", "N", "Al", "Al", "Al", "Al", "Al", "Al", "Al", "N", "N", "N", "N", "N", "N", "N", "Ga", "Ga", "Ga", "Ga", "Ga", "Ga", "Ga", "N", "N", "N", "N", "N", "N", "N", "Al", "Al", "Al", "Al", "Al", "Al", "Al", "N", "N", "N", "N", "N", "N", "N", "Ga", "Ga", "Ga", "Ga", "Ga", "Ga", "Ga", "N", "N", "N", "N", "N", "N", "N", "Al", "Al", "Al", "Al", "Al", "Al", "N", "N", "N", "N", "N", "N", "N", "Er", "Er", "Er", "Er", "Ga", "Ga", "Ga", "Ga", "Ga", "Ga", "Ga", "Ga", "Er", "Er", "Er", "Er", "Ga", "Ga", "Ga", "Ga", "Ga", "Ga", "Ga", "Ga", "Er", "Er", "Er", "Er"], "cartesian_positions_angstrom": [[-0.444, 3.795, -13.247], [-2.829, 3.334, -13.348], [-1.237, 7.851, -12.704], [-4.37, 5.186, -12.99], [2.706, 6.51, -12.72], [0.352, 6.088, -13.116], [1.121, 1.942, -12.965], [4.29, 4.72, -13.014], [1.727, 4.137, -10.942], [-4.869, 3.048, -10.971], [-1.372, 2.101, -10.697], [-1.891, 5.216, -10.718], [-3.053, 3.443, -9.977], [-0.152, 3.841, -9.975], [-3.091, 3.64, -8.035], [-4.71, 2.74, -7.329], [-3.159, 5.448, -7.35], [-0.036, 3.652, -8.029], [3.178, 5.41, -7.288], [-0.036, -0.023, -7.205], [-1.572, 2.721, -7.285], [1.55, 2.772, -7.294], [1.581, 6.312, -7.565], [3.158, 3.603, -8.254], [-0.026, 5.437, -7.248], [-6.35, 3.658, -7.538], [-1.561, 0.872, -8.1], [-1.551, 6.419, -8.102], [-4.69, 2.742, -5.346], [-3.153, 5.45, -5.453], [-1.569, 2.717, -5.411], [-0.043, 5.434, -5.36], [-0.035, -0.02, -5.335], [1.571, 2.778, -5.385], [3.182, 5.421, -5.385], [-6.288, 3.643, -4.848], [3.153, 3.628, -4.808], [-3.138, 3.639, -4.821], [-1.594, 6.346, -4.796], [-1.58, 0.912, -4.792], [-0.008, 3.632, -4.798], [1.574, 6.354, -4.852], [-6.291, 3.632, -2.846], [3.145, 3.632, -2.846], [-3.145, 3.632, -2.846], [-1.573, 6.356, -2.846], [-1.573, 0.908, -2.846], [0.0, 3.632, -2.846], [1.573, 6.356, -2.846], [-4.718, 2.724, -2.178], [-3.145, 5.448, -2.178], [-1.573, 2.724, -2.178], [0.0, 5.448, -2.178], [0.0, 0.0, -2.178], [1.573, 2.724, -2.178], [3.145, 5.448, -2.178], [-4.718, 2.724, -0.286], [-3.145, 5.448, -0.286], [-1.573, 2.724, -0.286], [0.0, 5.448, -0.286], [0.0, 0.0, -0.286], [1.573, 2.724, -0.286], [3.145, 5.448, -0.286], [-6.291, 3.632, 0.286], [3.145, 3.632, 0.286], [-3.145, 3.632, 0.286], [-1.573, 6.356, 0.286], [-1.573, 0.908, 0.286], [0.0, 3.632, 0.286], [1.573, 6.356, 0.286], [-6.291, 3.632, 2.252], [3.145, 3.632, 2.252], [-3.145, 3.632, 2.252], [-1.573, 6.356, 2.252], [-1.573, 0.908, 2.252], [0.0, 3.632, 2.252], [1.573, 6.356, 2.252], [-4.718, 2.724, 2.919], [-3.145, 5.448, 2.919], [-1.573, 2.724, 2.919], [0.0, 5.448, 2.919], [0.0, 0.0, 2.919], [1.573, 2.724, 2.919], [3.145, 5.448, 2.919], [-4.719, 2.726, 4.83], [-3.144, 5.445, 4.821], [-1.577, 2.729, 4.815], [0.004, 5.451, 4.815], [0.002, 0.005, 4.821], [1.571, 2.721, 4.815], [3.14, 5.45, 4.821], [-6.298, 3.64, 5.377], [3.141, 3.631, 5.391], [-3.138, 3.636, 5.377], [-1.569, 6.356, 5.391], [-1.574, 0.914, 5.391], [-0.001, 3.634, 5.386], [1.57, 6.349, 5.377], [-0.002, 3.635, 7.337], [3.127, 3.635, 7.354], [-1.566, 6.345, 7.354], [-1.566, 0.926, 7.354], [-6.251, 3.603, 7.362], [1.579, 6.411, 7.361], [-3.195, 3.616, 7.363], [-4.72, 2.727, 7.993], [-3.154, 5.45, 7.994], [-1.569, 8.17, 7.992], [3.146, 5.458, 7.994], [1.546, 2.714, 8.027], [0.023, 5.437, 8.027], [-1.573, 2.756, 8.028], [-3.195, 5.476, 9.862], [-1.57, 8.124, 9.859], [3.188, 5.483, 9.861], [1.559, 2.653, 9.893], [0.068, 5.484, 9.893], [-1.634, 2.773, 9.895], [3.113, 3.625, 10.461], [-1.569, 0.943, 10.458], [-1.55, 6.341, 10.46], [-0.002, 3.639, 10.76], [-2.932, 3.822, 10.75], [-6.562, 3.733, 10.752], [1.623, 6.081, 10.756], [-4.722, 2.73, 11.481], [1.969, 4.403, 12.182], [-1.646, 4.948, 12.181], [-0.326, 1.53, 12.192], [-0.768, 7.71, 14.32], [-3.912, 4.979, 14.381], [3.15, 6.337, 14.371], [4.732, 4.527, 14.417], [0.004, 3.617, 14.504], [-2.365, 3.134, 14.552], [1.608, 1.8, 14.595], [0.769, 5.914, 14.61], [-1.597, 5.451, 16.443], [2.402, 4.078, 16.418], [-4.695, 2.716, 16.425], [-0.796, 1.314, 16.436], [0.021, 3.615, 18.588], [-3.924, 4.976, 18.45], [3.149, 6.346, 18.465], [-0.772, 7.709, 18.527], [0.789, 5.88, 18.356], [4.72, 4.529, 18.492], [-2.353, 3.159, 18.522], [1.579, 1.81, 18.357], [-1.575, 5.508, 20.488], [2.417, 4.084, 20.5], [-4.784, 2.708, 20.484], [-0.746, 1.266, 20.514]]}}, {"contact_face": "(10-11)", "contact_strains_percent": [1.0, 0.6], "area_angstrom2": 68.5, "formula": "Al32Er16Ga58N68", "electron_barrier_eV": 2.28, "hole_barrier_eV": 1.9, "interface_energy_J_per_m2": 0.98, "rough_electron_barrier_at_the_opposite_face_eV": 0.59, "depth_of_the_deepest_atom_whose_bonding_differs_from_the_bulks_angstrom": 5.6, "k_mesh": [4, 4, 1], "largest_force_eV_per_angstrom": 0.1, "relaxation_settled": true, "thickest_mixed_layer_angstrom": 0.6, "contact_atoms": 42, "contact_atoms_over_3.6_angstrom_from_the_semiconductors": 26, "structure_from_the_learned_potential": {"lattice_angstrom": [[6.291, 5.448, 0.0], [-6.291, 5.448, 0.0], [3.161, -2.677, 34.451]], "species": ["Er", "Er", "Er", "Ga", "Ga", "Ga", "Ga", "Ga", "Ga", "Er", "Er", "Er", "Ga", "Ga", "Ga", "N", "N", "N", "Er", "Ga", "Ga", "Ga", "N", "N", "N", "N", "Ga", "N", "N", "Ga", "N", "N", "Ga", "Ga", "Ga", "Al", "Al", "Al", "Al", "Al", "Al", "Al", "Al", "N", "N", "N", "N", "N", "N", "N", "N", "Ga", "Ga", "Ga", "Ga", "Ga", "Ga", "Ga", "Ga", "N", "N", "N", "N", "N", "N", "N", "N", "Al", "Al", "Al", "Al", "Al", "Al", "Al", "Al", "N", "N", "N", "N", "N", "N", "N", "N", "Ga", "Ga", "Ga", "Ga", "Ga", "Ga", "Ga", "Ga", "N", "N", "N", "N", "N", "N", "N", "N", "Al", "Al", "Al", "Al", "Al", "Al", "Al", "Al", "N", "N", "N", "N", "N", "N", "N", "N", "Ga", "Ga", "Ga", "Ga", "Ga", "Ga", "Ga", "Ga", "N", "N", "N", "N", "N", "N", "N", "N", "Al", "Al", "Al", "Al", "Al", "Al", "Al", "Al", "N", "N", "N", "N", "N", "N", "N", "N", "Er", "Er", "Er", "Ga", "Ga", "N", "Ga", "Ga", "Ga", "Er", "Er", "Er", "Ga", "Ga", "Ga", "Ga", "Ga", "Ga", "Er", "Er", "Er", "Ga", "Ga", "Ga", "Ga", "Ga", "Ga"], "cartesian_positions_angstrom": [[-3.463, 7.31, -14.042], [-1.391, 1.896, -14.018], [0.595, 7.33, -14.042], [-5.639, 5.022, -13.617], [2.81, 5.143, -13.589], [-1.411, 4.953, -13.446], [-1.441, 6.799, -11.919], [0.65, 1.413, -12.029], [2.808, 7.053, -11.936], [-4.219, 4.272, -11.066], [1.191, 4.219, -11.211], [4.8, 4.308, -11.143], [-1.312, 1.975, -10.463], [-3.598, 7.17, -10.549], [0.661, 7.165, -10.502], [2.988, 3.602, -9.994], [0.288, 9.045, -9.961], [-0.333, 3.564, -9.772], [-1.51, 5.294, -9.424], [3.102, 3.655, -8.075], [0.066, 9.102, -8.044], [-0.014, 3.443, -7.863], [-1.568, 8.322, -7.272], [-3.108, 5.409, -7.241], [1.616, 2.68, -7.29], [-0.048, 5.379, -7.287], [-4.609, 6.329, -8.061], [3.098, 5.458, -7.39], [0.053, 10.917, -7.377], [1.493, 6.347, -8.074], [1.54, 8.125, -7.276], [-1.627, 2.656, -7.23], [4.714, 6.345, -8.093], [-3.197, 3.487, -8.113], [-1.584, 6.486, -7.002], [-3.227, 5.367, -5.339], [-1.567, 8.355, -5.324], [-1.594, 2.689, -5.372], [0.083, 5.372, -5.345], [1.567, 8.154, -5.397], [0.009, 0.028, -5.447], [1.595, 2.7, -5.392], [3.14, 5.472, -5.456], [-4.721, 6.35, -4.813], [3.12, 3.669, -4.815], [-3.157, 3.597, -4.789], [-1.566, 6.385, -4.938], [0.032, 9.12, -4.813], [4.716, 6.326, -4.834], [0.005, 3.592, -4.816], [1.577, 6.346, -4.821], [-4.718, 6.356, -2.846], [3.145, 3.632, -2.846], [-3.145, 3.632, -2.846], [-1.573, 6.356, -2.846], [0.0, 9.08, -2.846], [4.718, 6.356, -2.846], [0.0, 3.632, -2.846], [1.573, 6.356, -2.846], [-3.145, 5.448, -2.178], [-1.573, 8.172, -2.178], [-1.573, 2.724, -2.178], [0.0, 5.448, -2.178], [1.573, 8.172, -2.178], [0.0, 0.0, -2.178], [1.573, 2.724, -2.178], [3.145, 5.448, -2.178], [-3.145, 5.448, -0.286], [-1.573, 8.172, -0.286], [-1.573, 2.724, -0.286], [0.0, 5.448, -0.286], [1.573, 8.172, -0.286], [0.0, 0.0, -0.286], [1.573, 2.724, -0.286], [3.145, 5.448, -0.286], [-4.718, 6.356, 0.286], [3.145, 3.632, 0.286], [-3.145, 3.632, 0.286], [-1.573, 6.356, 0.286], [0.0, 9.08, 0.286], [4.718, 6.356, 0.286], [0.0, 3.632, 0.286], [1.573, 6.356, 0.286], [-4.718, 6.356, 2.252], [3.145, 3.632, 2.252], [-3.145, 3.632, 2.252], [-1.573, 6.356, 2.252], [0.0, 9.08, 2.252], [4.718, 6.356, 2.252], [0.0, 3.632, 2.252], [1.573, 6.356, 2.252], [-3.145, 5.448, 2.919], [-1.573, 8.172, 2.919], [-1.573, 2.724, 2.919], [0.0, 5.448, 2.919], [1.573, 8.172, 2.919], [0.0, 0.0, 2.919], [1.573, 2.724, 2.919], [3.145, 5.448, 2.919], [-3.145, 5.454, 4.807], [-1.575, 8.171, 4.812], [-1.568, 2.725, 4.812], [0.0, 5.441, 4.808], [1.57, 8.172, 4.812], [0.004, 0.006, 4.805], [1.575, 2.726, 4.815], [3.148, 5.445, 4.811], [-4.717, 6.359, 5.405], [3.146, 3.63, 5.4], [-3.144, 3.639, 5.373], [-1.571, 6.352, 5.394], [-0.008, 9.09, 5.378], [4.723, 6.354, 5.391], [0.003, 3.628, 5.404], [1.57, 6.348, 5.376], [-3.154, 3.652, 7.316], [-0.019, 9.105, 7.324], [4.725, 6.352, 7.345], [-1.56, 6.337, 7.352], [1.56, 6.329, 7.328], [3.149, 3.634, 7.365], [-4.709, 6.374, 7.368], [0.008, 3.626, 7.373], [1.554, 8.174, 7.91], [-1.597, 2.724, 7.989], [3.152, 5.461, 8.011], [-1.562, 8.157, 8.006], [-0.0, 5.432, 8.048], [-3.145, 5.453, 8.046], [1.585, 2.732, 8.065], [0.012, 0.014, 8.066], [1.527, 8.096, 9.742], [-1.676, 2.752, 9.843], [-1.553, 8.141, 9.874], [3.097, 5.519, 9.9], [-3.15, 5.418, 9.938], [0.055, 5.404, 9.976], [1.641, 2.802, 9.97], [-6.246, 5.462, 9.96], [1.557, 6.396, 10.474], [-3.262, 3.602, 10.484], [-0.048, 3.564, 10.524], [3.241, 3.694, 10.507], [-1.554, 6.322, 10.52], [-0.011, 9.064, 10.549], [-4.667, 6.425, 10.612], [4.736, 6.364, 10.611], [4.555, 4.475, 12.247], [-0.43, 2.178, 12.311], [1.559, 8.868, 12.375], [-1.523, 6.13, 12.44], [-4.226, 6.281, 12.631], [-6.019, 5.359, 12.932], [-0.446, 7.568, 14.411], [1.797, 2.387, 14.53], [3.798, 7.319, 14.523], [1.574, 5.428, 15.002], [-2.49, 5.406, 15.087], [6.177, 5.412, 15.12], [-2.408, 8.799, 15.219], [-0.458, 3.124, 15.269], [1.794, 8.459, 15.387], [-0.373, 4.438, 17.334], [3.851, 4.528, 17.35], [-4.528, 4.427, 17.398], [1.786, 2.263, 17.672], [-0.428, 7.704, 17.595], [-2.411, 2.234, 17.696], [1.718, 5.445, 18.071], [5.96, 5.463, 18.155], [-2.441, 5.472, 18.122], [-0.341, 1.441, 20.112], [-2.43, 6.994, 20.027], [1.709, 7.086, 19.856]]}, "structure_relaxed_in_r2scan": {"lattice_angstrom": [[6.291, 5.448, 0.0], [-6.291, 5.448, 0.0], [3.157, -2.47, 34.229]], "species": ["Er", "Er", "Er", "Ga", "Ga", "Ga", "Ga", "Ga", "Ga", "Er", "Er", "Er", "Ga", "Ga", "Ga", "N", "N", "N", "Er", "Ga", "Ga", "Ga", "N", "N", "N", "N", "Ga", "N", "N", "Ga", "N", "N", "Ga", "Ga", "Ga", "Al", "Al", "Al", "Al", "Al", "Al", "Al", "Al", "N", "N", "N", "N", "N", "N", "N", "N", "Ga", "Ga", "Ga", "Ga", "Ga", "Ga", "Ga", "Ga", "N", "N", "N", "N", "N", "N", "N", "N", "Al", "Al", "Al", "Al", "Al", "Al", "Al", "Al", "N", "N", "N", "N", "N", "N", "N", "N", "Ga", "Ga", "Ga", "Ga", "Ga", "Ga", "Ga", "Ga", "N", "N", "N", "N", "N", "N", "N", "N", "Al", "Al", "Al", "Al", "Al", "Al", "Al", "Al", "N", "N", "N", "N", "N", "N", "N", "N", "Ga", "Ga", "Ga", "Ga", "Ga", "Ga", "Ga", "Ga", "N", "N", "N", "N", "N", "N", "N", "N", "Al", "Al", "Al", "Al", "Al", "Al", "Al", "Al", "N", "N", "N", "N", "N", "N", "N", "N", "Er", "Er", "Er", "Ga", "Ga", "N", "Ga", "Ga", "Ga", "Er", "Er", "Er", "Ga", "Ga", "Ga", "Ga", "Ga", "Ga", "Er", "Er", "Er", "Ga", "Ga", "Ga", "Ga", "Ga", "Ga"], "cartesian_positions_angstrom": [[-3.505, 7.196, -13.97], [-1.359, 1.803, -13.941], [0.587, 7.232, -13.943], [-5.643, 4.966, -13.564], [2.816, 5.133, -13.535], [-1.417, 4.938, -13.492], [-1.47, 6.676, -11.843], [0.662, 1.311, -11.94], [2.822, 7.037, -11.893], [-4.201, 4.217, -11.014], [1.163, 4.117, -11.213], [4.81, 4.122, -11.168], [-1.289, 1.897, -10.487], [-3.59, 7.134, -10.502], [0.65, 7.136, -10.502], [2.966, 3.6, -9.997], [0.289, 9.032, -9.949], [-0.361, 3.534, -9.767], [-1.488, 5.253, -9.396], [3.096, 3.672, -8.088], [0.063, 9.12, -8.048], [-0.014, 3.432, -7.875], [-1.573, 8.342, -7.251], [-3.105, 5.422, -7.218], [1.618, 2.686, -7.283], [-0.051, 5.391, -7.284], [-4.598, 6.332, -8.109], [3.096, 5.472, -7.381], [0.056, 10.937, -7.371], [1.495, 6.36, -8.113], [1.531, 8.13, -7.265], [-1.636, 2.663, -7.226], [4.71, 6.358, -8.13], [-3.214, 3.511, -8.119], [-1.589, 6.505, -7.034], [-3.222, 5.381, -5.341], [-1.567, 8.36, -5.327], [-1.599, 2.695, -5.384], [0.078, 5.383, -5.358], [1.563, 8.159, -5.405], [0.01, 0.038, -5.461], [1.594, 2.705, -5.401], [3.139, 5.48, -5.468], [-4.721, 6.359, -4.797], [3.119, 3.676, -4.801], [-3.159, 3.606, -4.778], [-1.56, 6.394, -4.905], [0.031, 9.13, -4.799], [4.716, 6.334, -4.819], [0.002, 3.599, -4.805], [1.577, 6.352, -4.807], [-4.718, 6.356, -2.846], [3.145, 3.632, -2.846], [-3.145, 3.632, -2.846], [-1.573, 6.356, -2.846], [0.0, 9.08, -2.846], [4.718, 6.356, -2.846], [0.0, 3.632, -2.846], [1.573, 6.356, -2.846], [-3.145, 5.448, -2.178], [-1.573, 8.172, -2.178], [-1.573, 2.724, -2.178], [0.0, 5.448, -2.178], [1.573, 8.172, -2.178], [0.0, 0.0, -2.178], [1.573, 2.724, -2.178], [3.145, 5.448, -2.178], [-3.145, 5.448, -0.286], [-1.573, 8.172, -0.286], [-1.573, 2.724, -0.286], [0.0, 5.448, -0.286], [1.573, 8.172, -0.286], [0.0, 0.0, -0.286], [1.573, 2.724, -0.286], [3.145, 5.448, -0.286], [-4.718, 6.356, 0.286], [3.145, 3.632, 0.286], [-3.145, 3.632, 0.286], [-1.573, 6.356, 0.286], [0.0, 9.08, 0.286], [4.718, 6.356, 0.286], [0.0, 3.632, 0.286], [1.573, 6.356, 0.286], [-4.718, 6.356, 2.252], [3.145, 3.632, 2.252], [-3.145, 3.632, 2.252], [-1.573, 6.356, 2.252], [0.0, 9.08, 2.252], [4.718, 6.356, 2.252], [0.0, 3.632, 2.252], [1.573, 6.356, 2.252], [-3.145, 5.448, 2.919], [-1.573, 8.172, 2.919], [-1.573, 2.724, 2.919], [0.0, 5.448, 2.919], [1.573, 8.172, 2.919], [0.0, 0.0, 2.919], [1.573, 2.724, 2.919], [3.145, 5.448, 2.919], [-3.146, 5.446, 4.818], [-1.577, 8.164, 4.821], [-1.57, 2.718, 4.822], [-0.0, 5.434, 4.822], [1.568, 8.163, 4.824], [0.002, -0.001, 4.816], [1.574, 2.718, 4.826], [3.146, 5.437, 4.823], [-4.718, 6.351, 5.398], [3.146, 3.622, 5.393], [-3.146, 3.63, 5.366], [-1.572, 6.345, 5.383], [-0.009, 9.083, 5.373], [4.722, 6.347, 5.381], [0.002, 3.618, 5.394], [1.57, 6.341, 5.374], [-3.158, 3.633, 7.326], [-0.02, 9.088, 7.336], [4.725, 6.336, 7.349], [-1.562, 6.321, 7.358], [1.56, 6.313, 7.348], [3.153, 3.615, 7.377], [-4.708, 6.36, 7.379], [0.006, 3.604, 7.38], [1.55, 8.16, 7.906], [-1.6, 2.704, 7.977], [3.159, 5.441, 7.992], [-1.559, 8.137, 8.002], [-0.007, 5.409, 8.021], [-3.145, 5.433, 8.024], [1.587, 2.718, 8.052], [0.011, -0.002, 8.048], [1.522, 8.07, 9.761], [-1.686, 2.725, 9.849], [-1.55, 8.107, 9.895], [3.103, 5.488, 9.904], [-3.15, 5.392, 9.936], [0.048, 5.369, 9.968], [1.639, 2.778, 9.987], [-6.252, 5.452, 9.959], [1.552, 6.353, 10.406], [-3.27, 3.58, 10.469], [-0.054, 3.529, 10.5], [3.25, 3.671, 10.498], [-1.552, 6.283, 10.503], [-0.011, 9.052, 10.545], [-4.664, 6.397, 10.56], [4.729, 6.343, 10.594], [4.574, 4.468, 12.235], [-0.479, 2.18, 12.314], [1.539, 8.979, 12.366], [-1.506, 5.957, 12.427], [-4.261, 6.325, 12.601], [-6.068, 5.408, 12.884], [-0.41, 7.607, 14.318], [1.78, 2.532, 14.368], [3.784, 7.392, 14.465], [1.653, 5.494, 15.042], [-2.499, 5.487, 15.016], [6.141, 5.469, 15.067], [-2.383, 8.794, 15.169], [-0.458, 3.143, 15.226], [1.769, 8.517, 15.339], [-0.376, 4.55, 17.217], [3.86, 4.599, 17.272], [-4.528, 4.594, 17.269], [1.792, 2.34, 17.542], [-0.394, 7.784, 17.492], [-2.442, 2.326, 17.601], [1.711, 5.533, 18.02], [5.957, 5.632, 18.033], [-2.433, 5.589, 18.008], [-0.367, 1.459, 20.101], [-2.406, 7.093, 19.913], [1.694, 7.145, 19.82]]}}], "notes_on_the_results": {"notes": ["in cell 2 one or more of the contact's atoms have at least four N neighbours, as in their nitride, which the mixed layer's thickness can miss; the barrier is that of this reacted interface", "the search could add or remove atoms at the chemical potentials given, as if from a reservoir, and the interface energy includes what that gained; had the two crystals been their only source, with pure elements left over or the alloy's proportions shifted, the same cells would give 1.58 J/m², or less if those elements reacted in turn"]}, "run_times": ["structure search with the learned potential PET-MAD, 5 runs (108 to 174 atoms): 597 to 1,062 s each on 16 vCPUs (AMD EPYC).", "r²SCAN relaxation in our DFT code, 2 runs (153 to 174 atoms): 359 to 430 s each on 16 vCPUs (Intel Xeon).", "r²SCAN single point in our DFT code (153 atoms): 1,135 s on 16 vCPUs (Intel Xeon).", "r²SCAN single point in our DFT code (174 atoms): 294 s on 16 vCPUs (Intel Xeon)."]}